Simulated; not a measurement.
{"formula": "Ti20Se19", "space_group": "P1", "property": "Bader charges", "method": {"name": "r²SCAN, with Bader's analysis of the density", "program": "our DFT code", "known_error": "In our tests on over 100 crystals, our DFT code's and VASP's mean charges of an element differed by 0.01 e in the median, and by about 0.3 e at most, in perchlorates, where our DFT code's match a calculation with all the electrons."}, "notes": ["Sites are numbered by element in the order of the structure's list, and are given only where an element's atoms differ by 0.05 e or more.", "A Bader charge is not an oxidation state: in a salt it's usually smaller, and in an alloy it also counts how the atoms share the space.", "Our own script averages the atoms' charges, and gives any maximum of the density on a bond between two like atoms of a non-metal or metalloid to those atoms.", "Electrons between the atoms, as in an electride, count as an atom's unless the density has a maximum there.", "The remaining notes are on the crystal's structure and ground state.", "r²SCAN can give a metal moments that are too large, or that the real one lacks, and can choose the wrong order."], "caution": "The crystal's structure or ground state is in some doubt; see the notes after the results.", "structure": {"cell": {"a": 7.345, "b": 9.318, "c": 11.341, "alpha": 95.3, "beta": 102.29, "gamma": 110.65}, "sites": [["Ti", "1a", 0, 0, 0], ["Ti", "1a", 0.0365, 0.5653, 0.5432], ["Ti", "1a", 0.0862, 0.8997, 0.6007], ["Ti", "1a", 0.1381, 0.4609, 0.1531], ["Ti", "1a", 0.1986, 0.8056, 0.2004], ["Ti", "1a", 0.2423, 0.3681, 0.7454], ["Ti", "1a", 0.2904, 0.6977, 0.8034], ["Ti", "1a", 0.3288, 0.2709, 0.3431], ["Ti", "1a", 0.3928, 0.5959, 0.3987], ["Ti", "1a", 0.4458, 0.1692, 0.9458], ["Ti", "1a", 0.4909, 0.4983, 0.0047], ["Ti", "1a", 0.5311, 0.0672, 0.5464], ["Ti", "1a", 0.5995, 0.4014, 0.6011], ["Ti", "1a", 0.6459, 0.9725, 0.1479], ["Ti", "1a", 0.6861, 0.3, 0.2026], ["Ti", "1a", 0.7324, 0.8653, 0.7471], ["Ti", "1a", 0.7978, 0.2023, 0.7982], ["Ti", "1a", 0.8439, 0.7717, 0.3445], ["Ti", "1a", 0.8838, 0.0977, 0.4029], ["Ti", "1a", 0.9346, 0.6659, 0.9486], ["Se", "1a", 0.0102, 0.9952, 0.2354], ["Se", "1a", 0.0755, 0.0897, 0.7994], ["Se", "1a", 0.1231, 0.4759, 0.915], ["Se", "1a", 0.2054, 0.7862, 0.4328], ["Se", "1a", 0.2519, 0.1808, 0.5428], ["Se", "1a", 0.2777, 0.8902, 0.9993], ["Se", "1a", 0.3216, 0.2738, 0.1127], ["Se", "1a", 0.4034, 0.5872, 0.6307], ["Se", "1a", 0.4563, 0.9784, 0.7468], ["Se", "1a", 0.4758, 0.69, 0.2004], ["Se", "1a", 0.5221, 0.0803, 0.3143], ["Se", "1a", 0.6101, 0.3917, 0.8349], ["Se", "1a", 0.6582, 0.7778, 0.9491], ["Se", "1a", 0.679, 0.487, 0.3977], ["Se", "1a", 0.7192, 0.8756, 0.5118], ["Se", "1a", 0.8137, 0.1932, 0.0366], ["Se", "1a", 0.8613, 0.5747, 0.151], ["Se", "1a", 0.8767, 0.289, 0.5952], ["Se", "1a", 0.9239, 0.6759, 0.7124]], "relaxed_in": "r²SCAN", "starting_structure": "a calculated one from the Materials Project"}, "values": {"mean_charges_e": {"Ti": 1.25, "Se": -1.31}, "charges_of_unlike_sites_e": {"Ti1": 1.29, "Ti2": 1.26, "Ti3": 1.29, "Ti4": 1.12, "Ti5": 1.31, "Ti6": 1.3, "Ti7": 1.3, "Ti8": 1.12, "Ti9": 1.0, "Ti10": 1.29, "Ti11": 1.29, "Ti12": 1.29, "Ti13": 1.29, "Ti14": 1.27, "Ti15": 1.2, "Ti16": 1.28, "Ti17": 1.29, "Ti18": 1.29, "Ti19": 1.19, "Ti20": 1.3, "Se1": -1.33, "Se2": -1.3, "Se3": -1.29, "Se4": -1.33, "Se5": -1.34, "Se6": -1.3, "Se7": -1.3, "Se8": -1.34, "Se9": -1.3, "Se10": -1.29, "Se11": -1.32, "Se12": -1.3, "Se13": -1.3, "Se14": -1.33, "Se15": -1.29, "Se16": -1.32, "Se17": -1.35, "Se18": -1.34, "Se19": -1.3}, "mean_basin_volumes_Å3": {"Ti": 11.9, "Se": 24.2}}, "ground_state": {"method": "r²SCAN", "program": "our DFT code", "energy_above_hull_meV_per_atom": 62, "magnetic_order": "ferrimagnetic", "kind_of_order_is_decided_in_this_method": false}, "notes_on_the_results": {"notes": ["The remaining notes are on the crystal's structure and ground state.", "The magnetic order is undecided, since the lowest states are too close to rank with confidence."]}, "run_times": {"this_property": ["Our DFT code, r²SCAN single point with Bader charges (39 atoms, 144 k-points, spin-polarised): 1.9 h on 16 vCPUs (Intel Xeon)."]}}